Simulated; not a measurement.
{"formula": "C7H8N2OS", "space_group": "P2_1/c", "property": "spin–orbit splittings at the band edges", "method": {"name": "r²SCAN with spin–orbit coupling", "program": "dft", "known_error": "In our tests on 11 semiconductors with no atom heavier than tellurium, r²SCAN's split-off energies were typically 5% under the measured ones (in Carrier and Wei, arXiv:cond-mat/0403409), while its gaps are usually too narrow, and its spin splittings have had only one test against measurement (Sakano et al., arXiv:1205.3005)."}, "notes": ["The bands, and so the gap, were made self-consistent with spin–orbit coupling, with no atom moved.", "The crystal has an inversion, which with time reversal keeps every level twofold, so no band's spins are split.", "Coordinates of k are in the reciprocal axes of the conventional cell.", "The remaining notes are on the crystal's structure and ground state.", "In a crystal of molecules, the gap in r²SCAN+rVV10 was typically 35 to 45% narrower than by G₀W₀ in our tests."], "structure": {"cell": {"a": 5.592, "b": 8.71, "c": 15.332, "beta": 97.2}, "sites": [["C", "4e", 0.0215, 0.0073, 0.3466], ["C", "4e", 0.042, 0.5278, 0.2516], ["C", "4e", 0.1343, 0.1079, 0.2011], ["C", "4e", 0.1648, 0.6214, 0.1867], ["C", "4e", 0.2743, 0.1425, 0.0605], ["C", "4e", 0.4318, 0.1913, 0.9385], ["C", "4e", 0.4115, 0.7259, 0.0051], ["H", "4e", -0.0148, 0.007, 0.0824], ["H", "4e", 0.0373, 0.0991, 0.6265], ["H", "4e", 0.1169, 0.7419, 0.1815], ["H", "4e", 0.1489, 0.0613, 0.7868], ["H", "4e", 0.1963, 0.0507, 0.3742], ["H", "4e", 0.2597, 0.6583, 0.0197], ["H", "4e", 0.3528, 0.5951, 0.1844], ["H", "4e", 0.436, 0.1833, 0.8684], ["O", "4e", 0.2863, 0.1976, 0.2369], ["N", "4e", 0.1202, 0.0781, 0.113], ["N", "4e", 0.2528, 0.1171, 0.9754], ["S", "4e", 0.4865, 0.7395, 0.8998]], "relaxed_in": "r²SCAN+rVV10", "starting_structure": "a measured one from the Crystallography Open Database"}, "values": {"r²SCAN_gap_without_the_coupling_eV": 3.65, "r²SCAN_gap_with_the_coupling_eV": 3.65, "valence_top_at": "zone-boundary point k = (0.5, 0.5, 0)", "conduction_bottom_at": "zone-boundary point k = (0.5, 0, 0)", "valence_spin_splitting_meV": 0, "valence_spin_splitting_coefficient_α_eV_Å": 0, "conduction_spin_splitting_meV": 0, "conduction_spin_splitting_coefficient_α_eV_Å": 0}, "ground_state": {"method": "r²SCAN+rVV10", "program": "dft", "energy_above_hull_meV_per_atom": 228, "magnetic_order": "none"}, "notes_on_the_results": {"notes": ["Without the coupling, neither edge is a threefold level that lies clear of the other bands, so no split-off energy is given.", "The remaining notes are on the crystal's structure and ground state.", "Its volume ends 8% smaller than in the measured structure from which it began. The calculation leaves out thermal and zero-point expansion."]}, "run_times": {"this_property": ["r²SCAN single point, 2 runs (76 atoms): 14 s (16 k-points) and 29 s (60 k-points) on 16 vCPUs (Intel Xeon).", "r²SCAN single point with band energies, 2 runs (76 atoms, 16 k-points): 36 s (bands at 41 k-points) and 71 s (bands at 64 k-points) on 16 vCPUs (Intel Xeon).", "r²SCAN+SOC single point with band energies (76 atoms, 16 k-points, with a search for the band edges over many further k-points): 40 s on 16 vCPUs (Intel Xeon).", "Together these used 51 vCPU-minutes."]}}